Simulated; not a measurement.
{"formula": "Sc2HfNi9", "space_group": "P6_3/mmc", "property": "orbital make-up of the electronic states", "method": {"name": "r²SCAN, with Löwdin's projections of the states", "program": "our DFT code", "known_error": "In our tests on 61 crystals, our DFT code and VASP agreed within 0.05 eV on a centre and 1 point on a share nine times in ten, but another choice of orbitals often changes a share by 10 to 60% of itself, and typically moves a centre by 0.1 eV, or by 0.3 for an early metal's d and 0.7 for a metal's p."}, "notes": ["Our DFT code projects the states on free atoms' orbitals, made orthogonal by Löwdin's method, and our own script averages over energy, so counts and shares are approximate.", "A shell's centre is the mean energy of the middle 80% of its filled states, over all its element's atoms, and its marks are the means around their 10% and 90% points. Its count includes its share of the bonds, so a formally empty shell has one too.", "Energies are from the Fermi level, and states are counted down to −12 eV, or −17 for Sc 3d and Hf 5d. A shell may have gaps between its marks, so its centre is a mean and needn't be a level. Weight in a distant band can pull a mark far out, and the centre too.", "Densities of states are of both spins, and are converged to about 5%, except beside narrow peaks and in dips. Those at the Fermi level are averaged over about 0.1 eV, so beside a steep edge they take in its tail.", "The rest of the states lies in shells that aren't named, such as most elements' outer s, or in no orbital, as between the atoms. Most metals' empty p shells aren't projected on, so their neighbours' counts and shares take in part of that weight.", "The d shell of Sc is wide enough to take in part of the neighbours' states, so its weight in the filled states and at the Fermi level can be too high.", "These states are calculated without spin–orbit coupling, which would split Hf 5d."], "caution": "The crystal's structure or ground state is in some doubt; see the notes after the results.", "structure": {"cell": {"a": 4.752, "c": 15.704}, "sites": [["Sc", "4f", "1/3", "2/3", 0.0419], ["Hf", "2c", "1/3", "2/3", 0.25], ["Ni", "2a", 0, 0, 0], ["Ni", "2b", 0, 0, 0.25], ["Ni", "2d", "1/3", "2/3", 0.75], ["Ni", "12k", 0.1675, 0.335, 0.625]], "relaxed_in": "r²SCAN", "starting_structure": "a calculated one from the Alexandria database"}, "values": {"filled_shells": {"Sc 3d": {"electrons_per_atom": 2.0, "centre_eV": -2.4, "lower_mark_eV": -4.5, "upper_mark_eV": -0.6}, "Hf 5d": {"electrons_per_atom": 3.0, "centre_eV": -2.82, "lower_mark_eV": -5.1, "upper_mark_eV": -0.6}, "Ni 3d": {"electrons_per_atom": 8.8, "centre_eV": -2.11, "lower_mark_eV": -3.8, "upper_mark_eV": -0.6}}, "states_at_the_fermi_level_per_eV_per_atom": 0.83, "mean_states_per_eV_per_atom_in_ranges_from_the_fermi_level": {"−1.5 to 0 eV": 1.75, "−0.3 to 0 eV": 1.12, "0 to 0.3 eV": 0.66, "0 to 1.5 eV": 0.72}, "shares_at_the_fermi_level_percent": {"Ni 3d": 71, "Sc 3d": 8, "Hf 5d": 7, "the rest": 15}, "states_at_the_fermi_level_per_eV_per_atom_of_its_element": {"Sc 3d": 0.39, "Hf 5d": 0.7, "Ni 3d": 0.78}}, "ground_state": {"method": "r²SCAN", "program": "our DFT code", "energy_above_hull_meV_per_atom": 32, "magnetic_order": "ferromagnetic", "kind_of_order_is_decided_in_this_method": false}, "notes_on_the_results": {"notes": ["Within 1.5 eV of the Fermi level the density of states, per eV and atom and averaged over about 0.1 eV, is highest (2.81) at −1.05 eV. Within 1.5 eV of the Fermi level it is lowest (0.53) at +0.60 eV.", "The remaining notes are on the crystal's structure and ground state.", "The magnetic order is undecided, since the lowest states are too close to rank with confidence. DFT often gives a metal weak moments that the real one lacks, so this one's may not be real."]}, "run_times": {"this_property": ["Our DFT code, r²SCAN single point with density of states (24 atoms, 243 k-points, 1,280-point k-mesh for the density of states, spin-polarised): 4.0 min on 16 vCPUs (Intel Xeon)."]}}